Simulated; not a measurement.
{"formula": "Ni2PtZn", "space_group": "I-4m2", "property": "relaxed structure and formation energy", "method": {"name": "r²SCAN", "program": "dft", "known_error": "On magnetic metals in our tests, it missed measured formation enthalpies by 0.08 eV per atom and volumes by 2% on average. Its competing phases and elements may have used any of our builds. Put on one zero, their energies agreed within 0.13 meV per atom in nine of ten, but about one magnetic run in fifty ended in another state."}, "notes": ["A learned potential took the relaxation's first steps, and DFT finished it. No distortion of lower symmetry was looked for, except any that an order of spins or orbitals brings, so the crystal may be unstable against one.", "The values with spin–orbit coupling rest on a further run, with no atom moved and the spins started along c. All the others leave it out.", "The hull is built from a list of measured and predicted phases of these elements, in the same method. Most of those were relaxed by a learned potential and then loosely by DFT, which in a few left the potential's cell as it was.", "In our tests the cohesive energies of 22 transition metals missed by 0.4 eV per atom on average, and a compound carries its elements' errors in proportion.", "The states at the Fermi level are averaged over about 0.1 eV.", "A label such as Ni1 counts that element's sites, in the structure's order.", "The formation energy is relative to ferromagnetic fcc Ni, fcc Pt and hcp Zn.", "Our list of phases has no other structure of this formula, so none was compared.", "r²SCAN can give a metal moments that are too large, or that the real one lacks, and can choose the wrong order."], "structure": {"cell": {"a": 3.732, "c": 7.142}, "sites": [["Ni", "2a", 0, 0, 0], ["Ni", "2c", 0, 0.5, 0.25], ["Pt", "2b", 0, 0, 0.5], ["Zn", "2d", 0, 0.5, 0.75]], "relaxed_in": "r²SCAN", "before_relaxation": {"source": "a calculated one from the Alexandria database", "space_group": "I-4m2", "cell": {"a": 3.767, "c": 7.239}, "sites": [["Ni", "2a", 0, 0, 0], ["Ni", "2c", 0, 0.5, 0.25], ["Pt", "2b", 0, 0, 0.5], ["Zn", "2d", 0, 0.5, 0.75]]}}, "values": {"formation_energy_eV_per_atom": -0.261, "energy_above_hull_meV_per_atom": 55, "cohesive_energy_eV_per_atom": 4.38, "band_gap_eV": 0.0, "states_at_fermi_level_per_eV_per_atom": 0.67, "unenhanced_sommerfeld_coefficient_mJ_per_K2_per_mol_of_atoms": 1.57, "density_g_per_cm3": 12.62, "volume_Å3_per_atom": 12.43, "magnetic_order": "ferromagnetic", "kind_of_order_is_decided_in_this_method": true, "net_moment_μB_per_formula_unit": 1.49, "formation_energy_with_spin_orbit_eV_per_atom": -0.253, "band_gap_with_spin_orbit_eV": 0.0, "states_at_fermi_level_with_spin_orbit_per_eV_per_atom": 0.69, "dimensions_of_bonding": 3, "is_polar": false, "nearest_neighbours_Å": {"Ni–Ni": 2.58, "Ni–Pt": 2.58, "Ni–Zn": 2.58}, "neighbours": {"Ni1": "4 Ni at 2.58 Å, 4 Zn at 2.58 Å and 4 Pt at 2.64 Å [cuboctahedron]", "Ni2": "4 Ni at 2.58 Å, 4 Pt at 2.58 Å and 4 Zn at 2.64 Å [cuboctahedron]", "Pt": "8 Ni (4 at 2.58 and 4 at 2.64 Å) and 4 Zn at 2.58 Å [cuboctahedron]", "Zn": "8 Ni (4 at 2.58 and 4 at 2.64 Å) and 4 Pt at 2.58 Å [cuboctahedron]"}, "shortest_distances_of_other_pairs_Å": {"Pt–Pt": 3.73, "Zn–Zn": 3.73}, "lowest_mixture_of_other_formulas": [{"formula": "PtZn", "space_group": "P4/mmm", "share_of_atoms": 0.5, "formation_energy_eV_per_atom": -0.632, "structure_is_from": "the Materials Project"}, {"formula": "Ni", "share_of_atoms": 0.5}], "energy_above_that_mixture_meV_per_atom": 55}, "run_times": {"relaxation_and_ground_state": ["The learned potential PET-OMat, first guess at the structure, which DFT may not use (4 atoms): 10 s on 4 vCPUs (AMD EPYC).", "r²SCAN single point, 7 runs: from 5 s (4 atoms, 200 k-points, spin-polarised) to 37 s (16 atoms, 243 k-points, spin-polarised, light settings) on 4 vCPUs (AMD EPYC), summing to 93 s.", "r²SCAN single point, 7 runs (spin-polarised): from 7 s (8 atoms, 512 k-points, light settings) to 35 s (16 atoms, 243 k-points, light settings) on 16 vCPUs (AMD EPYC), summing to 2.0 min.", "r²SCAN relaxation (4 atoms, 800 k-points, spin-polarised, 6 steps): 11 s on 4 vCPUs (AMD EPYC).", "r²SCAN relaxation, 3 runs (spin-polarised): from 11 s (8 atoms, 392 k-points, 5 steps) to 20 s (8 atoms, 1,008 k-points, 4 steps) on 16 vCPUs (AMD EPYC), summing to 44 s.", "r²SCAN single point (4 atoms, 864 k-points, spin-polarised, light settings): 20 s on 4 vCPUs (AMD EPYC).", "r²SCAN single point with band energies (4 atoms, 4,500 k-points, bands at 350 k-points, spin-polarised): 12 s on 16 vCPUs (AMD EPYC).", "r²SCAN single point with density of states (4 atoms, 3,456 k-points, spin-polarised): 19 s on 16 vCPUs (AMD EPYC).", "r²SCAN+SOC single point with density of states (4 atoms, 3,456 k-points): 58 s on 16 vCPUs (Intel Xeon).", "Together these used 77 vCPU-minutes."]}}